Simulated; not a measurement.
{"formula": "Mo3Rh3Pd2", "space_group": "Immm", "property": "orbital make-up of the electronic states", "method": {"name": "r²SCAN, with Löwdin's projections of the states", "program": "our DFT code", "known_error": "In our tests on 61 crystals, our DFT code and VASP agreed within 0.05 eV on a centre and 1 point on a share nine times in ten, but another choice of orbitals often changes a share by 10 to 60% of itself, and typically moves a centre by 0.1 eV, or by 0.3 for an early metal's d and 0.7 for a metal's p."}, "notes": ["Our DFT code projects the states on free atoms' orbitals, made orthogonal by Löwdin's method, and our own script averages over energy, so counts and shares are approximate.", "A shell's centre is the mean energy of the middle 80% of its filled states, over all its element's atoms, and its marks are the means around their 10% and 90% points. Its count includes its share of the bonds, so a formally empty shell has one too.", "Energies are from the Fermi level, and states are counted down to −12 eV, or −17 for Mo 4d. A shell may have gaps between its marks, so its centre is a mean and needn't be a level. Weight in a distant band can pull a mark far out, and the centre too.", "Densities of states are of both spins, and are converged to about 5%, except beside narrow peaks and in dips. Those at the Fermi level are averaged over about 0.1 eV, so beside a steep edge they take in its tail.", "The rest of the states lies in shells that aren't named, such as most elements' outer s, or in no orbital, as between the atoms. Most metals' empty p shells aren't projected on, so their neighbours' counts and shares take in part of that weight."], "values": {"filled_shells": {"Mo 4d": {"electrons_per_atom": 5.1, "centre_eV": -2.91, "lower_mark_eV": -5.4, "upper_mark_eV": -0.6}, "Rh 4d": {"electrons_per_atom": 8.2, "centre_eV": -3.2, "lower_mark_eV": -5.3, "upper_mark_eV": -1.0}, "Pd 4d": {"electrons_per_atom": 9.2, "centre_eV": -3.56, "lower_mark_eV": -5.4, "upper_mark_eV": -1.5}}, "states_at_the_fermi_level_per_eV_per_atom": 0.83, "mean_states_per_eV_per_atom_in_ranges_from_the_fermi_level": {"−1.5 to 0 eV": 0.93, "−0.3 to 0 eV": 0.82, "0 to 0.3 eV": 0.84, "0 to 1.5 eV": 0.91}, "shares_at_the_fermi_level_percent": {"Mo 4d": 47, "Rh 4d": 30, "Pd 4d": 13, "the rest": 9}, "states_at_the_fermi_level_per_eV_per_atom_of_its_element": {"Mo 4d": 1.04, "Rh 4d": 0.67, "Pd 4d": 0.44}}, "structure": {"cell": {"a": 3.844, "b": 3.863, "c": 15.691}, "sites": [["Mo", "2a", 0, 0, 0], ["Mo", "4j", 0.5, 0, 0.1231], ["Rh", "2c", 0.5, 0.5, 0], ["Rh", "4j", 0.5, 0, 0.3803], ["Pd", "4i", 0, 0, 0.251]], "relaxed_in": "r²SCAN", "starting_structure": "a calculated one from the Alexandria database"}, "ground_state": {"method": "r²SCAN", "program": "our DFT code", "energy_above_hull_meV_per_atom": 62, "magnetic_order": "none"}, "notes_on_the_results": {"notes": ["Within 1.5 eV of the Fermi level the density of states, per eV and atom and averaged over about 0.1 eV, is highest (1.31) at −1.30 eV. Within 1.5 eV of the Fermi level it is lowest (0.66) at −0.55 eV."]}, "run_times": {"this_property": ["Our DFT code, r²SCAN single point with density of states (8 atoms, 10×10×10 k-mesh, 18×18×18 k-mesh for the density of states): 42 s on 16 vCPUs (AMD EPYC)."]}}